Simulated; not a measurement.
{"formula": "Sr10Fe10O29", "space_group": "Pmmm", "property": "relaxed structure and formation energy", "method": {"name": "r²SCAN+U (U = 2.5 eV on Fe)", "program": "dft", "known_error": "On oxides and halides with a U in our tests, it missed measured formation enthalpies by 0.03 eV per atom and volumes by 1% on average. Its competing phases and elements may have used any of our builds. Put on one zero, their energies agreed within 0.13 meV per atom in nine of ten, but about one magnetic run in fifty ended in another state."}, "notes": ["A learned potential took the relaxation's first steps, and DFT finished it. No distortion of lower symmetry was looked for, except any that an order of spins or orbitals brings, so the crystal may be unstable against one.", "The hull is built from a list of measured and predicted phases of these elements, in the same method. Most of those were relaxed by a learned potential and then loosely by DFT, which in a few left the potential's cell as it was.", "The energies of the metals with a U, and of O₂, F₂ and Cl₂, each have a shift that is fitted to measured formation enthalpies.", "The states at the Fermi level are averaged over about 0.1 eV.", "A label such as Sr1 counts that element's sites, in the structure's order.", "The formation energy is relative to fcc Sr (ferromagnetic in r²SCAN, unlike the real metal; the moments lower that metal by about 8 meV per Sr atom), Fe's fitted energy and O₂'s fitted energy.", "Our list of phases has no other structure of this formula, so none was compared.", "The relaxed crystal is itself among the listed phases, one from the Materials Project.", "r²SCAN+U can choose the wrong magnetic order, or give one to a crystal that really has none."], "caution": "Some of these results are doubtful; see the notes after them.", "structure": {"cell": {"a": 3.846, "b": 7.735, "c": 19.331}, "sites": [["Sr", "2m", 0, 0.2348, 0], ["Sr", "4u", 0, 0.246, 0.202], ["Sr", "4u", 0, 0.2502, 0.4006], ["Fe", "1d", 0.5, 0, 0.5], ["Fe", "1h", 0.5, 0.5, 0.5], ["Fe", "2s", 0.5, 0, 0.1005], ["Fe", "2s", 0.5, 0, 0.3003], ["Fe", "2t", 0.5, 0.5, 0.1045], ["Fe", "2t", 0.5, 0.5, 0.3009], ["O", "1b", 0.5, 0, 0], ["O", "1c", 0, 0, 0.5], ["O", "1g", 0, 0.5, 0.5], ["O", "2p", 0.5, 0.2491, 0.5], ["O", "2q", 0, 0, 0.1005], ["O", "2q", 0, 0, 0.2997], ["O", "2r", 0, 0.5, 0.0843], ["O", "2r", 0, 0.5, 0.3008], ["O", "2s", 0.5, 0, 0.1999], ["O", "2s", 0.5, 0, 0.3991], ["O", "2t", 0.5, 0.5, 0.2009], ["O", "2t", 0.5, 0.5, 0.4013], ["O", "4v", 0.5, 0.2473, 0.3002], ["O", "4v", 0.5, 0.2589, 0.094]], "relaxed_in": "r²SCAN+U (U = 2.5 eV on Fe)", "before_relaxation": {"source": "a calculated one from the Materials Project", "space_group": "Pmmm", "cell": {"a": 3.906, "b": 7.852, "c": 19.696}, "sites": [["Sr", "2m", 0, 0.2333, 0], ["Sr", "4u", 0, 0.2457, 0.2023], ["Sr", "4u", 0, 0.2493, 0.4002], ["Fe", "1d", 0.5, 0, 0.5], ["Fe", "1h", 0.5, 0.5, 0.5], ["Fe", "2s", 0.5, 0, 0.1002], ["Fe", "2s", 0.5, 0, 0.3004], ["Fe", "2t", 0.5, 0.5, 0.1063], ["Fe", "2t", 0.5, 0.5, 0.3015], ["O", "1b", 0.5, 0, 0], ["O", "1c", 0, 0, 0.5], ["O", "1g", 0, 0.5, 0.5], ["O", "2p", 0.5, 0.2513, 0.5], ["O", "2q", 0, 0, 0.1001], ["O", "2q", 0, 0, 0.2987], ["O", "2r", 0, 0.5, 0.0869], ["O", "2r", 0, 0.5, 0.2991], ["O", "2s", 0.5, 0, 0.1981], ["O", "2s", 0.5, 0, 0.4008], ["O", "2t", 0.5, 0.5, 0.2016], ["O", "2t", 0.5, 0.5, 0.3989], ["O", "4v", 0.5, 0.2494, 0.2988], ["O", "4v", 0.5, 0.2599, 0.0934]]}}, "values": {"formation_energy_eV_per_atom": -2.265, "energy_above_hull_meV_per_atom": 7, "band_gap_eV": 0.0, "states_at_fermi_level_per_eV_per_atom": 0.1, "unenhanced_sommerfeld_coefficient_mJ_per_K2_per_mol_of_atoms": 0.24, "density_g_per_cm3": 5.48, "volume_Å3_per_atom": 11.74, "magnetic_order": "ferrimagnetic", "kind_of_order_is_decided_in_this_method": false, "net_moment_μB_per_formula_unit": 6.83, "dimensions_of_bonding": 3, "is_polar": false, "nearest_neighbours_Å": {"Fe–O": 1.86, "Sr–O": 2.62}, "neighbours": {"Sr1": "10 O at 2.62 to 2.66 Å", "Sr2": "12 O at 2.68 to 3.01 Å [SrO₁₂ cuboctahedron]", "Sr3": "12 O (2 at 2.72, 9 at 2.73 and 1 at 2.75 Å) [SrO₁₂ cuboctahedron]", "Fe1, Fe2, Fe4 and Fe6": "6 O at 1.91 to 1.95 Å [FeO₆ octahedron]", "Fe3": "6 O (3 at 1.92, 1 at 1.94 and 2 at 2.01 Å) [FeO₆ octahedron, angles 86 to 94°]", "Fe5": "5 O (1 at 1.86, 2 at 1.88 and 2 at 1.96 Å) [FeO₅ square pyramid]", "O1, O2, O3, O4, O5, O6, O8, O9, O10, O11, O12, O13 and O14": "2 Fe at 1.86 to 2.01 Å (170 to 180° apart) and 4 Sr at 2.64 to 2.84 Å", "O7": "2 Fe at 1.96 Å (157° apart) and 4 Sr (2 at 2.62 and 2 at 3.01 Å)"}, "shortest_distances_of_other_pairs_Å": {"Sr–Fe": 3.28, "Sr–Sr": 3.63, "Fe–Fe": 3.8}, "lowest_mixture_of_other_formulas": [{"formula": "SrFeO3", "space_group": "Pm-3m", "share_of_atoms": 0.612, "formation_energy_eV_per_atom": -2.236, "structure_is_from": "the Materials Project"}, {"formula": "Sr4Fe4O11", "space_group": "Cmmm", "share_of_atoms": 0.388, "formation_energy_eV_per_atom": -2.33, "structure_is_from": "the Materials Project"}], "energy_above_that_mixture_meV_per_atom": 7}, "notes_on_the_results": {"notes": ["Through its 10 O, Sr1 shares faces with 5 Sr and 4 Fe, edges with 1 Sr and 4 Fe, and corners with 10 Sr. Through their 12 O, Sr2 and Sr3 each share faces with 6 Sr and 8 Fe, and corners with 12 Sr. Through their 6 O, Fe1 to Fe4 and Fe6 each share faces with 8 Sr, and corners with 6 Fe (Fe–O–Fe 170 to 180°). Through its 5 O, Fe5 shares faces with 4 Sr, edges with 4 Sr, and corners with 5 Fe (Fe–O–Fe 157 to 180°).", "The magnetic order is undecided, since the lowest states are too close to rank with confidence.", "Occupations of the d shells' natural orbitals, out of 1 for each spin, with U = 2.5 eV on Fe: Fe1, majority 1.00 × 3, 0.89, 0.88 and minority 0.29, 0.28, 0.17, 0.16 × 2; Fe2, majority 1.00 × 3, 0.88, 0.86 and minority 0.30, 0.28, 0.17 × 3; Fe3, majority 1.00 × 3, 0.93, 0.89 and minority 0.29, 0.25, 0.16, 0.15, 0.14; Fe4, majority 1.00 × 3, 0.87, 0.85 and minority 0.32, 0.29, 0.17 × 3. Other sites are left out.", "The electrons with a U may settle in several states, and this is the lowest that a search found in this cell.", "The crystal comes out as a metal with its U, which suits insulators: a U favours moments, and an order of charges or orbitals that would open a gap can be missed."]}, "run_times": {"relaxation_and_ground_state": ["The learned potential PET-OMat, first guess at the structure, which DFT may not use (49 atoms): 11 s on 4 vCPUs (AMD EPYC).", "r²SCAN+U single point, 3 runs (49 atoms, 18 k-points, spin-polarised): 19 to 30 s each on 16 vCPUs (AMD EPYC), summing to 69 s.", "r²SCAN+U single point, 5 runs (49 atoms, spin-polarised): from 58 s (18 k-points) to 11 min (160 k-points) on 4 vCPUs (Intel Xeon), summing to 16 min.", "r²SCAN+U search for the lowest filling of the orbitals, 2 runs (49 atoms, 8 k-points, spin-polarised, light settings): 78 s to 3.5 min each on 4 vCPUs.", "r²SCAN+U relaxation, 2 runs (49 atoms, spin-polarised): 2.6 min (160 k-points, 5 steps) and 3.2 min (64 k-points, 6 steps) on 16 vCPUs.", "r²SCAN+U single point (49 atoms, 56 k-points, light settings): 70 s on 16 vCPUs (AMD EPYC).", "r²SCAN+U single point, 78 runs (spin-polarised): from 12 s (49 atoms, 15 k-points, light settings) to 4.5 min (98 atoms, 80 k-points) on 16 vCPUs (AMD EPYC), summing to 72 min.", "r²SCAN+U relaxation, 7 runs (spin-polarised): from 97 s (49 atoms, 64 k-points, 8 steps) to 6.1 min (98 atoms, 32 k-points, 6 steps) on 16 vCPUs (AMD EPYC), summing to 22 min.", "r²SCAN+U single point with band energies (49 atoms, 160 k-points, bands at 110 k-points, spin-polarised): 3.0 min on 16 vCPUs (AMD EPYC).", "Together these used 29 vCPU-hours."]}}